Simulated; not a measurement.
{"formula": "LiO2", "space_group": "Pnnm", "property": "relaxed structure and formation energy", "method": {"name": "r²SCAN", "program": "dft", "known_error": "On oxides and halides in our tests, it missed measured formation enthalpies by 0.07 eV per atom and volumes by 1% on average. Its competing phases and elements may have used any of our builds. Put on one zero, their energies agreed within 0.13 meV per atom in nine of ten, but about one magnetic run in fifty ended in another state."}, "notes": ["A learned potential took the relaxation's first steps, and DFT finished it. No distortion of lower symmetry was looked for, except any that an order of spins or orbitals brings, so the crystal may be unstable against one.", "The hull is built from a list of measured and predicted phases of these elements, in the same method. Most of those were relaxed by a learned potential and then loosely by DFT, which in a few left the potential's cell as it was.", "The formation energy is relative to bcc Li and O₂ molecules.", "Its gap is called direct or indirect in the zone of the magnetic cell, which is twice as large as the crystal's primitive cell and folds its bands.", "r²SCAN can choose the wrong magnetic order, or give one to a crystal that really has none."], "caution": "Some of these results are doubtful; see the notes after them.", "values": {"formation_energy_eV_per_atom": -0.988, "energy_above_hull_meV_per_atom": 40, "cohesive_energy_eV_per_atom": 3.41, "band_gap_eV": 0.39, "gap_is_direct": false, "least_direct_gap_eV": 0.57, "density_g_per_cm3": 2.41, "volume_Å3_per_atom": 8.95, "magnetic_order": "antiferromagnetic", "kind_of_order_is_decided_in_this_method": true, "net_moment_μB_per_formula_unit": 0.0, "dimensions_of_bonding": 3, "is_polar": false, "nearest_neighbours_Å": {"O–O": 1.32, "Li–O": 2.04}, "neighbours": {"Li": "6 O (2 at 2.04 and 4 at 2.10 Å) [LiO₆ octahedron, angles 81 to 99°]", "O": "1 O at 1.32 Å and 3 Li (1 at 2.04 and 2 at 2.10 Å)"}, "shortest_distances_of_other_pairs_Å": {"Li–Li": 2.74}, "lowest_mixture_of_other_formulas": [{"formula": "Li2O2", "space_group": "P6_3/mmc", "share_of_atoms": 0.667, "formation_energy_eV_per_atom": -1.528, "structure_is_from": "the Materials Project"}, {"formula": "O2", "space_group": "C2/m", "share_of_atoms": 0.333, "formation_energy_eV_per_atom": -0.028, "structure_is_from": "the Materials Project"}], "energy_above_that_mixture_meV_per_atom": 40}, "measured": ["Measured: volume 9.61 Å³/atom (diffraction)."], "structure": {"cell": {"a": 4.052, "b": 4.835, "c": 2.741}, "sites": [["Li", "2a", 0, 0, 0], ["O", "4g", 0.1218, 0.4087, 0]], "relaxed_in": "r²SCAN", "before_relaxation": {"source": "a calculated one from the Alexandria database", "space_group": "Pnnm", "cell": {"a": 4.122, "b": 4.945, "c": 2.65}, "sites": [["Li", "2a", 0, 0, 0], ["O", "4g", 0.1215, 0.4099, 0]]}}, "notes_on_the_results": {"notes": ["Through its 6 O, Li shares edges with 2 Li, and corners with 8 Li (Li–O–Li 112°).", "Another structure of this formula, one built by analogy with a form of NaO₂, in space group Pbca, lies 40 meV per atom above the crystal.", "In r²SCAN, a gap as narrow as this crystal's is often half the real one, or less."]}, "run_times": {"relaxation_and_ground_state": ["The learned potential PET-MAD, first guess at the structure, which DFT may not use (6 atoms): 22 s on 4 vCPUs (Intel Xeon).", "r²SCAN single point, 19 runs: from 6 s (6 atoms, 200 k-points, spin-polarised) to 16 s (6 atoms, 1,680 k-points, spin-polarised) on 4 vCPUs (AMD EPYC), summing to 2.8 min.", "r²SCAN single point, 6 runs (12 atoms, spin-polarised, light settings): from 4 s (240 k-points) to 6 s (280 k-points) on 16 vCPUs (AMD EPYC), summing to 30 s.", "r²SCAN relaxation, 6 runs: from 5 s (12 atoms, 352 k-points, spin-polarised, 2 steps) to 9 s (6 atoms, 700 k-points, spin-polarised, 8 steps) on 16 vCPUs (AMD EPYC), summing to 48 s.", "r²SCAN single point with band energies, 2 runs (12 atoms, 352 k-points, spin-polarised): 8 s (bands at 10 k-points) and 12 s (bands at 334 k-points) on 16 vCPUs (AMD EPYC).", "Together these used 39 vCPU-minutes."]}}